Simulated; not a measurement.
{"formula": "Zr4Ag", "space_group": "I4/mmm", "property": "relaxed structure and formation energy", "method": {"name": "r²SCAN", "program": "dft", "known_error": "On alloys and other crystals with few anions or none in our tests, it missed measured formation enthalpies by 0.05 eV per atom and volumes by 1.5% on average. Its competing phases and elements may have used any of our builds. Put on one zero, their energies agreed within 0.13 meV per atom in nine of ten, but about one magnetic run in fifty ended in another state."}, "notes": ["A learned potential took the relaxation's first steps, and DFT finished it. No distortion of lower symmetry was looked for, except any that an order of spins or orbitals brings, so the crystal may be unstable against one.", "The hull is built from a list of measured and predicted phases of these elements, in the same method. Most of those were relaxed by a learned potential and then loosely by DFT, which in a few left the potential's cell as it was.", "In our tests the cohesive energies of 22 transition metals missed by 0.4 eV per atom on average, and a compound carries its elements' errors in proportion.", "The states at the Fermi level are averaged over about 0.1 eV.", "A label such as Zr1 counts that element's sites, in the structure's order.", "The formation energy is relative to ω-Zr (lower in r²SCAN than its usual form) and fcc Ag.", "Our list of phases has no other structure of this formula, so none was compared."], "values": {"formation_energy_eV_per_atom": -0.028, "energy_above_hull_meV_per_atom": 30, "cohesive_energy_eV_per_atom": 5.15, "band_gap_eV": 0.0, "states_at_fermi_level_per_eV_per_atom": 0.79, "unenhanced_sommerfeld_coefficient_mJ_per_K2_per_mol_of_atoms": 1.87, "density_g_per_cm3": 7.15, "volume_Å3_per_atom": 21.95, "magnetic_order": "none", "dimensions_of_bonding": 3, "is_polar": false, "nearest_neighbours_Å": {"Zr–Ag": 3.03, "Zr–Zr": 3.16}, "neighbours": {"Zr1": "12 Zr (4 at 3.16 and 8 at 3.20 Å) [cuboctahedron]", "Zr2": "4 Ag at 3.03 Å and 8 Zr (4 at 3.16 and 4 at 3.20 Å) [cuboctahedron]", "Ag": "8 Zr at 3.03 Å and 4 Ag at 3.20 Å [cuboctahedron]"}, "lowest_mixture_of_other_formulas": [{"formula": "Zr2Ag", "space_group": "I4/mmm", "share_of_atoms": 0.6, "formation_energy_eV_per_atom": -0.097, "structure_is_from": "the Materials Project"}, {"formula": "Zr", "share_of_atoms": 0.4}], "energy_above_that_mixture_meV_per_atom": 30}, "structure": {"cell": {"a": 3.204, "c": 21.381}, "sites": [["Zr", "4e", 0, 0, 0.197], ["Zr", "4e", 0, 0, 0.4062], ["Ag", "2a", 0, 0, 0]], "relaxed_in": "r²SCAN", "before_relaxation": {"source": "a calculated one from the Alexandria database", "space_group": "I4/mmm", "cell": {"a": 3.199, "c": 21.537}, "sites": [["Zr", "4e", 0, 0, 0.1977], ["Zr", "4e", 0, 0, 0.405], ["Ag", "2a", 0, 0, 0]]}}, "notes_on_the_results": {"notes": ["The relaxed crystal is itself among the listed phases, one from Alexandria.", "No lower state came from starting with parallel or opposed spins."]}, "run_times": {"relaxation_and_ground_state": ["The learned potential PET-MAD, first guess at the structure, which DFT may not use (5 atoms): 10 s on 4 vCPUs (Intel Xeon).", "r²SCAN single point, 16 runs: from 4 s (5 atoms, 288 k-points, light settings) to 25 s (10 atoms, 144 k-points, spin-polarised, light settings) on 4 vCPUs, summing to 3.4 min.", "r²SCAN relaxation (5 atoms, 324 k-points, 5 steps): 12 s on 4 vCPUs (Intel Xeon 6975P-C).", "r²SCAN single point with band energies (5 atoms, 400 k-points, bands at 198 k-points): 9 s on 4 vCPUs (Intel Xeon 6975P-C).", "Together these used 15 vCPU-minutes."]}}